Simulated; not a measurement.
{"subject": "Diffusion of one Co adatom on Ti(0001)", "series": ["Adatoms on Ti(0001), in which the adatom changes", "Co adatoms on metals' close-packed faces, in which the substrate's metal changes"], "substrate": "The cell has Ti₆₄ and one adatom, in 11.60 × 11.60 Å at 60°, and is 22.2 Å high. It was cut from the hcp crystal (a = 2.901 Å in PBEsol, and r²SCAN+rVV10's c/a of 1.580), with close-packed rows along x, and its lowest 32 atoms are held. In PBEsol the slab's moments of over 0.3 μB are all parallel. The clean slab was relaxed in each semilocal method, also from one random shake, which found nothing lower by over 0.02 eV. No other reconstruction was tried, whatever the real face does.", "method": {"PBEsol": "Plane-wave PAW in the DFT code, with a cutoff of 420 eV (the middle of a smooth one), 3 × 3 k-points centred on Γ, Gaussian smearing of 0.15 eV extrapolated to zero, and a dipole correction. Spin is collinear, with a free moment. Each site and saddle is converged to 0.03 eV/Å on DFT's own forces, and each saddle's DFT curvature along its path is negative or nearly zero, unless a doubt says otherwise. Forces had an SCF tolerance of 1e-6 eV an atom, which is looser than the default. Each energy had the default, and the program's search for lower electronic states. In a magnetic slab that search keeps the order of the slab's moments.", "r²SCAN+rVV10": "Converged in the same way at its own lattice constant (+0.9%), with a cutoff of 510 eV. PBEsol's points didn't give its barriers, so it had a search of its own, from those paths.", "RPBE": "Converged in the same way at its own lattice constant (+2.3%), with a cutoff of 420 eV. Its points began at PBEsol's, and it had no search of its own for other sites or paths.", "search": "The learned potential PET-OMat-S v1.0.0 and then PET-OMAD-S v1.0.0, corrected to this case's 20 PBEsol points, proposed the structures. From 6 unlike places it found 1 site and traced 1 path between sites, and 1 exchange with one surface atom, of which DFT followed the lowest if it came within about 0.6 eV of the hops. Every energy here is DFT's, but which sites a saddle joins, and the stability of each point in other directions, rest on that corrected potential.", "left_out": "The energies have no zero-point or thermal part, and no spin–orbit coupling. The cell is neutral, and the surface has no defects but those named."}, "known_errors": ["Against 87 measured barriers on flat faces, mostly of metals, r²SCAN+rVV10's median error is 26% (0.08 eV), more often too high than too low, which misses our mark of 20%. Between cases that share an adatom or a substrate and differ by over 0.1 eV, it has the right order in 169 of 186 pairs, with a mean error of 47% of the mean difference. The measurements have errors too, and those of different laboratories sometimes differ severalfold. On the 67 that all three have, the median errors are 25% in r²SCAN+rVV10, 26% in PBEsol and 19% in RPBE.", "Against 26 measured adsorption energies of metal atoms, nearly all on metals, r²SCAN+rVV10's median error is 26% (0.53 eV; always guessing the measured median gives 15%), and it binds too strongly in 21. That misses our mark of 10%.", "A harder search from other starts, begun on another potential, was made for 24 random cases of this sort. It changed none of 31 barriers by over 0.03 eV, and 2 more had a value in only one of the searches. Rearranged structures are only met by chance, and it met one over 0.1 eV below the usual search's lowest in 1 of those cases. In one its lowest site was 1.6 eV (20%) higher.", "In 15 random cases on flat metals, two more layers with a finer k-mesh and more vacuum changed barriers by a mean of 0.01 eV (2% of their mean size) and at most 0.03 eV, and adsorption energies by a mean of 0.04 eV (1% or less of their mean size) and at most 0.14 eV. In 1 case the larger cell gave no barrier. In one more the two cells' lowest sites were unlike structures, 2.8 eV apart.", "In 11 random cases on flat metals, a wider cell changed barriers by a mean of 0.01 eV (3% of their mean size) and at most 0.07 eV, and adsorption energies by a mean of 0.04 eV (1% of their mean size) and at most 0.11 eV. In one more the two cells' lowest sites were unlike structures, 1.1 eV apart."], "meanings": "An adsorption energy is from the clean slab and the free atom, and is negative where the atom binds. A barrier for hopping is the highest saddle on the lowest route that was found from the adatom's lowest site to a copy of it, less that site's energy. A structure counts as rearranged, and not as a site, if an atom of the slab has left its place, or if the adatom lies over 2 Å below where it would touch the slab from above (by covalent radii). In an exchange the adatom takes a surface atom's place, and that atom becomes the adatom. Its barrier also counts from the lowest site.", "doubts": ["Some of these results are doubtful; see the notes after them."], "energies_eV": {"barrier for hopping, in the easiest direction": {"PBEsol": 0.277, "r²SCAN+rVV10": 0.126, "RPBE": 0.222}, "barrier for exchange with a surface atom": {"PBEsol": 0.989, "RPBE": 1.333}, "adsorption energy": {"PBEsol": -5.772, "r²SCAN+rVV10": -4.153, "RPBE": -4.328}}, "agreement_between_methods": ["The barrier for hopping spans 0.151 eV among these 3 methods, or 72% of their mean size.", "The adsorption energy spans 1.619 eV among these 3 methods, or 34% of their mean size.", "Of the easiest hop and exchange, the easiest hop is lower in PBEsol and RPBE.", "They agree on the sign of each energy that more than one of them gives."], "rates_per_second": {"about": "At 25, 100, 250 and 400 °C, for crossing one copy of that saddle from the site that its barrier counts from, by transition-state theory with no tunnelling or recrossing. Every method takes PBEsol's prefactors, which treat the adatom alone, on a held slab, as a quantum harmonic oscillator. The prefactors haven't been checked against measurements, and an error of 0.1 eV in a barrier changes a rate 49-fold at 25 °C and 5.6-fold at 400 °C.", "hopping, in the easiest direction": {"prefactor": "3.0e12, 3.0e12, 3.0e12, 3.0e12 (from vibrations of 3.0, 3.0 and 7.4 THz at the site, and 3.1 and 7.1 THz across the saddle)", "note": "The barrier is under 3 kT from 250 °C in r²SCAN+rVV10. The motion is then no longer by separate hops, and the rate is only a scale.", "PBEsol": "6.2e7, 5.4e8, 6.4e9, 2.5e10", "r²SCAN+rVV10": "2.2e10, 5.9e10, 1.8e11, 3.4e11", "RPBE": "5.3e8, 3.0e9, 2.2e10, 6.5e10", "fastest_over_slowest": "3.6e2, 1.1e2, 28, 14"}, "exchange with a surface atom": {"prefactor": "3.0e12, 3.0e12, 3.0e12, 3.0e12 (assumed to be that for hopping in the easiest direction, so these rates may be tenfold off or more)", "PBEsol": "5.7e-5, 1.3e-1, 8.8e2, 1.2e5", "RPBE": "8.8e-11, 3.0e-6, 4.3e-1, 3.1e2", "fastest_over_slowest": "6.5e5, 4.4e4, 2.1e3, 3.8e2"}}, "routes_in_PBEsol": {"barrier for hopping, in the easiest direction": "Routes of this height span the whole plane. On the corrected potential one of them has 1 move, of 2.9 Å, and advances by (-1.4, -2.5) Å.", "barrier for exchange with a surface atom": "On the corrected potential the Ti atom that is pushed out ends 1.8 Å from where the adatom was."}, "sites_and_saddles_in_PBEsol": {"lowest site": {"place": "an fcc hollow (above no atom of the second layer)", "nearest_neighbours_A": "1 Ti at 2.26, 2 Ti at 2.27", "height_over_the_clean_slab's_outermost_atom_A": 1.5, "most_displaced_atom_of_the_slab": "Ti, by 0.12 Å", "adatom's_Hirshfeld_moment_muB_along_the_top_layer's": -0.01, "change_in_the_work_function_eV": -0.07, "atoms_around_the_adatom_A": "Co 0.00 0.00 0.00; Ti 1.42 0.82 -1.56; Ti -1.42 0.82 -1.57; Ti 0.00 -1.64 -1.57; Ti 0.00 3.26 -1.42; Ti -2.82 -1.63 -1.42; Ti 2.83 -1.63 -1.42; Ti 1.48 -0.85 -3.72; Ti 0.00 1.70 -3.72; Ti -1.47 -0.85 -3.72"}, "saddle of the hop": {"energy_over_the_lowest_site_eV": 0.277, "place": "0.4 Å from an hcp hollow (above an atom of the second layer)", "nearest_neighbours_A": "1 Ti at 2.17, 2 Ti at 2.35", "height_over_the_clean_slab's_outermost_atom_A": 1.53, "most_displaced_atom_of_the_slab": "Ti, by 0.21 Å", "adatom's_Hirshfeld_moment_muB_along_the_top_layer's": -0.04, "change_in_the_work_function_eV": -0.06, "adatom's_rough_share_of_the_motion_along_the_path": 0.67, "atoms_around_the_adatom_A": "Co 0.00 0.00 0.00; Ti 0.00 1.30 -1.73; Ti -1.37 -1.19 -1.50; Ti 1.38 -1.19 -1.50; Ti -2.86 1.30 -1.39; Ti 2.86 1.30 -1.39; Ti 0.00 -0.45 -3.80; Ti 0.00 -3.77 -1.52"}, "saddle of the exchange": {"energy_over_the_lowest_site_eV": 0.989, "nearest_neighbours_A": "1 Ti at 2.09, 1 Ti at 2.22, 1 Ti at 2.40, 1 Ti at 2.47", "height_over_the_clean_slab's_outermost_atom_A": 0.47, "most_displaced_atom_of_the_slab": "Ti, by 0.89 Å", "adatom's_Hirshfeld_moment_muB_along_the_top_layer's": -0.01, "change_in_the_work_function_eV": 0.03, "adatom's_rough_share_of_the_motion_along_the_path": 0.61, "atoms_around_the_adatom_A": "Co 0.00 0.00 0.00; Ti -0.90 1.88 -0.23; Ti 1.36 -1.60 -0.73; Ti -2.21 -0.89 -0.31; Ti -0.62 -0.14 -2.38; Ti 2.04 1.43 -0.37; Ti 2.31 -0.11 -2.66; Ti 0.66 2.41 -2.56; Ti -0.66 -3.49 -0.47; Ti 3.81 -0.88 -0.46; Ti 0.71 -2.87 -2.77; Ti -3.72 1.52 -0.54; Ti -2.19 2.32 -2.63"}, "end of the exchange": {"nearest_neighbours_A": "1 Ti at 2.07, 1 Ti at 2.41, 1 Ti at 2.43, 1 Ti at 2.48", "height_over_the_clean_slab's_outermost_atom_A": -0.39, "most_displaced_atom_of_the_slab": "Ti, by 1.56 Å, with its neighbours 1 Co at 2.07 Å", "place": "in the place of the atom that it pushed out", "adatom's_Hirshfeld_moment_muB_along_the_top_layer's": 0.0, "change_in_the_work_function_eV": -0.35, "atoms_around_the_adatom_A": "Co 0.00 0.00 0.00; Ti -0.21 -0.81 1.90; Ti 1.53 0.32 -1.84; Ti -1.55 0.30 -1.85; Ti -1.46 1.96 0.43; Ti 1.42 2.00 0.44; Ti -0.01 -2.05 -1.90; Ti 2.82 -0.50 0.41; Ti -2.85 -0.52 0.38; Ti 1.31 -2.70 0.32; Ti -1.39 -2.75 0.27; Ti -0.02 2.75 -1.72; Ti 2.96 -2.16 -1.78; Ti -3.02 -2.17 -1.80; Ti -0.03 -0.47 -4.14"}}, "in_the_other_searches": {"r²SCAN+rVV10": {"lowest site": {"place": "0.2 Å from a bridge", "nearest_neighbours_A": "2 Ti at 2.27, 1 Ti at 2.64", "size_of_the_adatom's_moment_muB": 1.4}, "saddle of the easiest hop": {"place": "0.4 Å from an hcp hollow (above an atom of the second layer)", "nearest_neighbours_A": "1 Ti at 2.27, 2 Ti at 2.46", "size_of_the_adatom's_moment_muB": 1.75}}}, "clean_surface": {"work_function_eV": {"PBEsol": 4.47, "r²SCAN+rVV10": 4.04, "RPBE": 4.0}, "top_layer's_d_band_centre_from_the_Fermi_level_eV": {"PBEsol": {"Ti": 1.05}}, "largest_Hirshfeld_moment_of_an_atom_muB": {"PBEsol": 0.77, "r²SCAN+rVV10": 1.68, "RPBE": 1.19}}, "free_atom": {"moment_muB": {"PBEsol": 3.0, "r²SCAN+rVV10": 3.0, "RPBE": 3.0}}, "notes_on_the_results": {"doubts": ["The search met a structure in which the atom has gone beneath the surface, or displaced or reacted with its atoms, and which is 0.32 eV lower in r²SCAN+rVV10. So any barriers are those of a metastable adatom, and the barrier to that structure, which wasn't calculated, may be lower.", "For the lowest site, saddle of the hop, saddle of the exchange, end of the exchange and clean slab, the program warned in PBEsol that it couldn't confirm the electronic state as the lowest.", "The methods give the adatom unlike spins at its lowest site, with 0.0 μB in PBEsol, 1.4 μB in r²SCAN+rVV10 and 0.4 μB in RPBE."]}, "run_times": ["r²SCAN+rVV10 relaxation of a bulk metal in the DFT code (2 atoms): 12 s on 8 vCPUs (AMD EPYC).", "r²SCAN+rVV10 relaxation of a clean slab (64 atoms): 1,138 s on 16 vCPUs (AMD EPYC).", "PBEsol relaxation of a bulk metal in the DFT code (2 atoms): 9 s on 8 vCPUs (AMD EPYC).", "PBEsol relaxation of a clean slab, 2 runs (64 atoms): 132 to 874 s each on 16 vCPUs (AMD EPYC).", "search for sites and paths on the learned potential PET-OMat-S v1.0.0 (65 atoms): 291 s on 8 vCPUs (AMD EPYC).", "PBEsol single points that steer the search in the DFT code, 2 runs (65 atoms): 473 to 860 s each on 16 vCPUs (AMD EPYC, AMD EPYC 9755).", "search for sites and paths on the learned potential PET-OMAD-S v1.0.0, corrected to the DFT points so far, 13 runs (65 atoms): 90 to 367 s each on 8 vCPUs (AMD EPYC, Intel Xeon).", "PBEsol points that settle a minimum, and its search for lower states, in the DFT code (65 atoms): 1,489 s on 16 vCPUs (AMD EPYC).", "PBEsol points that settle a saddle, and its search for lower states, in the DFT code (65 atoms): 1,695 s on 16 vCPUs (Intel Xeon).", "PBEsol single point of a clean slab, with the search for lower states, in the DFT code (64 atoms): 888 s on 16 vCPUs (AMD EPYC).", "PBEsol states of a free atom in the DFT code (1 atoms): 26 s on 8 vCPUs (AMD EPYC).", "PBEsol single points for the adatom's vibrations in the DFT code, 2 runs (65 atoms): 332 to 385 s each on 16 vCPUs (AMD EPYC, Intel Xeon).", "r²SCAN+rVV10 single point of a clean slab, with the search for lower states, in the DFT code (64 atoms): 894 s on 16 vCPUs (Intel Xeon).", "r²SCAN+rVV10 states of a free atom in the DFT code (1 atoms): 152 s on 8 vCPUs (AMD EPYC).", "r²SCAN+rVV10 points that settle a minimum, and its search for lower states, in the DFT code (65 atoms): 1,604 s on 16 vCPUs (AMD EPYC).", "r²SCAN+rVV10 points that settle a saddle, and its search for lower states, in the DFT code, 2 runs (65 atoms): 1,568 to 2,713 s each on 16 vCPUs (AMD EPYC, Intel Xeon).", "r²SCAN+rVV10 single points that steer the search in the DFT code (65 atoms): 345 s on 16 vCPUs (AMD EPYC).", "r²SCAN+rVV10 points that settle a minimum, and its search for lower states, in the DFT code, 3 runs (65 atoms): 71 to 174 s each on one H100.", "RPBE relaxation of a bulk metal in the DFT code (2 atoms): 9 s on 8 vCPUs (AMD EPYC).", "RPBE relaxation of a clean slab, 2 runs (64 atoms): 93 to 278 s each on 16 vCPUs (AMD EPYC).", "RPBE single point of a clean slab, with the search for lower states, in the DFT code (64 atoms): 273 s on 16 vCPUs (AMD EPYC).", "RPBE states of a free atom in the DFT code (1 atoms): 30 s on 8 vCPUs (AMD EPYC).", "RPBE points that settle a minimum, and its search for lower states, in the DFT code (65 atoms): 1,275 s on 16 vCPUs (AMD EPYC 9755).", "RPBE points that settle a saddle, and its search for lower states, in the DFT code (65 atoms): 677 s on 16 vCPUs (AMD EPYC).", "PBEsol points that settle a minimum, and its search for lower states, in the DFT code, 2 runs (65 atoms): 79 to 133 s each on one H100.", "PBEsol points that settle a saddle, and its search for lower states, in the DFT code (65 atoms): 110 s on one H100.", "r²SCAN+rVV10 points that settle a saddle, and its search for lower states, in the DFT code, 2 runs (65 atoms): 60 to 93 s each on one H100.", "r²SCAN+rVV10 single points that steer the search in the DFT code (65 atoms): 53 s on one H100.", "RPBE points that settle a saddle, and its search for lower states, in the DFT code (65 atoms): 49 s on one H100.", "RPBE points that settle a minimum, and its search for lower states, in the DFT code (65 atoms): 69 s on one H100."]}